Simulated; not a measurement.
{"formula": "LaAgOS", "space_group": "Pcca", "property": "effective masses", "method": {"name": "r²SCAN without spin–orbit coupling or phonons, as the bare bands' conductivity masses, averaged over each edge's carriers at 300 K", "program": "The DFT code and BoltzTraP2 26.3.1", "known_error": "In our tests against HSE06 with spin–orbit coupling, r²SCAN's mean masses were 8% off for the electrons of 12 semiconductors and 13% off for the holes of nine, which were mostly too light."}, "notes": ["A carrier's mass is the harmonic mean over directions.", "The distance to the next band is the least at one k-point, among the states within 0.1 eV of the edge.", "Coordinates of k are in the reciprocal axes of the conventional cell.", "The remaining notes are on the crystal's structure and ground state.", "r²SCAN puts Cu's and Ag's filled d levels too high, so such a compound's gap is typically 0.6 to 1.1 eV too narrow, and can close."], "values": {"electron_mass_mₑ": 1.8, "electron_masses_by_direction_mₑ": {"along a": 1.4, "along b": 1.5, "along c": 3.8}, "electron_density_of_states_mass_mₑ": 3.6, "effective_density_of_conduction_states_at_300_K_per_cm3": 1.7e+20, "conduction_bottom_at": "near k = (0.27, 0, 0)", "distance_to_the_next_conduction_band_eV": 0.01, "hole_mass_mₑ": 1.0, "hole_masses_by_direction_mₑ": {"along a": 0.64, "along c": 1.0, "along b": 2.4}, "hole_density_of_states_mass_mₑ": 1.1, "effective_density_of_valence_states_at_300_K_per_cm3": 2.7e+19, "valence_top_at": "zone-boundary point k = (0, 0.5, 0)", "distance_to_the_next_valence_band_eV": 0.04}, "structure": {"cell": {"a": 5.706, "b": 9.423, "c": 5.753}, "sites": [["Ag", "4d", 0.25, 0, 0.141], ["La", "4c", 0, 0.3684, 0.25], ["O", "4e", 0.25, 0.5, 0.0009], ["S", "4c", 0, 0.7978, 0.25]], "relaxed_in": "r²SCAN", "starting_structure": "a calculated one from the Open Quantum Materials Database"}, "ground_state": {"method": "r²SCAN", "program": "dft", "energy_above_hull_meV_per_atom": 0, "magnetic_order": "none"}, "notes_on_the_results": {"notes": ["The remaining notes are on the crystal's structure and ground state.", "The crystal's relaxation began in space group P2_1 with 16 atoms in the primitive cell, and ended within 0.03 Å of the higher symmetry of space group Pcca."]}, "run_times": {"this_property": ["r²SCAN single point with band energies, 6 runs (16 atoms, 36 k-points): from 8 s (bands at 48 k-points) to 27 s (bands at 320 k-points) on 16 vCPUs (AMD EPYC), summing to 1.9 min.", "r²SCAN single point with band energies (16 atoms, 36 k-points, bands at 1 k-point): 12 s on 4 vCPUs (Intel Xeon).", "BoltzTraP2, band interpolation and Boltzmann transport (16 atoms, 8 bands, 704 irreducible k-points): 28 s on 4 vCPUs (AMD EPYC).", "Together these used 33 vCPU-minutes."]}}